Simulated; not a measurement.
{"formula": "SrCu5Al7", "space_group": "Imm2", "property": "optical response and colour of a metal", "method": {"name": "r²SCAN", "program": "dft", "known_error": "In our tests on 21 metals, its reflectance near 633 nm missed the measured one by 4 percentage points in the median, but by 19 to 28 in copper, TiN and AuAl₂, and in an earlier test by 38 in VN."}, "notes": ["The spectrum is that of independent particles, without local fields or spin–orbit coupling. The free electrons' damping isn't calculated, but taken as 0.1 eV. The transitions between bands are smeared by 0.1 eV, and their lifetimes, which would smooth peaks and dips, are left out.", "A reflectance is a flat surface's at normal incidence, and the colour is that of its mirror reflection in daylight. They and ε are means over polarisations. The film is free-standing and has that mean ε, and the sunlight is AM1.5G. The sphere is far smaller than the wavelength, and a value for a range is a mean over photon energy.", "r²SCAN puts the filled d bands of Cu too high, so any transitions from them begin too low, in a true metal by some tenths of an eV.", "The lowest plasmon is taken as the first energy at which ε₁ rises through zero with an ε₂ under 2, or under 5 if that zero is sharp. The strongest peak of energy loss can lie far higher. Over 8 eV ε₁ often grazes zero, so the plasmon can be many eV wide, and another zero could have counted. Its energy hasn't been tested against measurement."], "structure": {"cell": {"a": 5.106, "b": 8.818, "c": 8.751}, "sites": [["Sr", "2a", 0, 0, 0], ["Cu", "2b", 0, 0.5, 0.2714], ["Cu", "8e", 0.2487, 0.2519, 0.7516], ["Al", "2a", 0, 0, 0.3533], ["Al", "2a", 0, 0, 0.6538], ["Al", "2b", 0, 0.5, 0.7334], ["Al", "4d", 0, 0.282, 0.4967], ["Al", "4d", 0, 0.3509, 0.0119]], "relaxed_in": "r²SCAN", "starting_structure": "a calculated one from the Alexandria database"}, "values": {"unscreened_plasma_energy_of_free_electrons_eV": 5.13, "least_unscreened_plasma_energy_over_polarisations_eV": 4.76, "polarisation_of_plasmon_and_onset": "along a", "lowest_plasmon_eV": 14.99, "interband_onset_eV": null, "reflectance_percent": {"450 nm": 66, "550 nm": 63, "633 nm": 63, "650 nm": 63}, "permittivity_at_633_nm": {"ε1": -4.1, "ε2": 32}, "interband_ε2": {"0.5 eV": 55, "0.75 eV": 48, "1 eV": 33, "1.25 eV": 35, "1.5 eV": 34, "2 eV": 31, "3 eV": 18, "5 eV": 6.1}, "plasmonic_quality_−ε1/ε2_at_633_nm": 0.13, "colour_CIELAB": {"L*": 83, "a*": 1, "b*": -2, "C*": 2}, "sunlight_absorbed_by_an_opaque_piece_percent": 34, "daylight_through_a_10_nm_film_percent": 14, "width_of_hyperbolic_range_eV": 0.0, "absorption_of_a_small_sphere_in_water_um2_per_um3": {"400 to 700 nm": 10, "700 to 1350 nm": 4.0}, "mean_interband_ε2_from_800_to_2500_nm": 40}, "ground_state": {"method": "r²SCAN", "program": "dft", "energy_above_hull_meV_per_atom": 46, "magnetic_order": "none"}, "notes_on_the_results": {"notes": ["The free electrons' plasma energy is 5.13 eV (5.7 along a, 4.8 along b and 4.8 along c). The plasmon is given for light polarised along a, where the crystal conducts best. That polarisation's ε₁ first rises through zero at 1.40 eV, but with an ε₂ of 31 that is too damped to count as a plasmon. The lowest zero that is sharp, or has little loss, is the plasmon at 14.99 eV.", "For light polarised along a, the ε₂ of the transitions between bands is already over 1 at 0.3 eV, the lowest energy that is looked at, so no onset is given. A clear window, in which it stays under 1 just above the plasmon, is looked for only where the plasmon lies under 5 eV.", "At 633 nm, depending on the polarisation, it reflects 64% along a, 60% along b and 64% along c, a contrast of 4 points.", "The absorption of a small sphere of it in water has no strong, clear peak between 0.5 and 5 eV, but rises to 80 μm² per μm³ by 5 eV. The sphere's plasmon needs ε₁ near −3.5 and a small ε₂.", "From 0.96 eV to 1.85 eV, ε₁ is negative for one polarisation and positive for another. But to count as hyperbolic it has to be larger in size than ε₂ in both, and no such range is 0.05 eV wide. Within that stretch it comes nearest at 1.52 eV, where ε is −0.79 + 35i along a, −6.4 + 33i along b and 8.9 + 37i along c."]}, "run_times": {"this_property": ["r²SCAN single point with independent-particle optics (13 atoms, 320 k-points, 80-point k-mesh for the optics, 130 bands, k·p interpolation between the k-points): 1.8 min on 4 vCPUs (AMD EPYC)."]}}